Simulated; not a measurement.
{"step": "Si2H6* → SiH3SiH2* + H*", "covered_by": "CH2CHCH2*, 6 in the cell, or 3.8 a nm²", "face": "PtSi(011)", "about": "Part of a network of reactions for the thermal atomic layer deposition of PtSi on itself. The slab was cut from the crystal at rev-vdW-DF2's lattice (a = 5.657, b = 3.626, c = 5.967 Å), and is 8.2 Å thick, with its lowest 50% of atoms held and Si outermost. In rev-vdW-DF2 it had the lowest surface energy of 37 endings of 9 low-index faces that aren't polar, each in its smallest cell, at chemical potentials midway between those of the film's equilibria with its two neighbouring solids. In rev-vdW-DF2's tests of this slab with Cl, CO and an adatom, a finer k-mesh than the energies' moved an energy of adsorption by up to 0.02 eV (1.4%), and more held layers by 0.11 eV (9.7%), where the percentages are of those energies' mean size.", "method": "Plane-wave PAW DFT in our DFT code. rev-vdW-DF2 made the structures and vibrations, from starts that learned potentials proposed, and r²SCAN+rVV10, optB88-vdW and RPBE are single points on those structures. optB88-vdW is close kin to rev-vdW-DF2, so their agreement shows little. RPBE has no dispersion, so it binds large fragments too weakly, to the slab and to each other. A star marks what is adsorbed. Energies are electronic, with no zero-point energy unless they say so. PET-MAD ran with D3 dispersion. The slab is Pt48Si48, with its lowest 48 atoms held, in a cell of 1.58 nm² by 27.5 Å, with a dipole correction. Its k-mesh is 2×2 shifted for structures and 2×2 shifted for energies, which are extrapolated from a Gaussian smearing of 0.2 eV. Each energy had a search for lower electronic states. rev-vdW-DF2's also tested for a magnet, and the other methods have spin only where it found one. In a bond or a structure the slab's atoms are marked (s) and the layer's (l), and z is from the slab's highest atom under the layer alone. Atoms count as bonded within 1.22 times the sum of their covalent radii plus 0.1 Å, and hollows of different stacking aren't told apart. Wavenumbers are with the slab held still, so by the reduced mass the stretch of a bond to one of its atoms is too low, by up to about half where that atom is much the lighter. The layer is held still too, so the stretch of a heavy atom's bond to one of its light atoms can be several times too low. The layer's copies are spectators, and whatever the equation names is added to them. Every structure has that same count, which stay whole on the slab but are arranged anew, and its energy is taken against the layer alone, as its own search arranged it, which needn't be the lowest way. What is added can squeeze the spectators into the rest of a small cell, which can cost more than on a wide face at this coverage. Only a metal atom that is added, bare or in a complex, may bond to spectators, and not if one of its ligands is their like. Any other bond to one counts as another species, and so as another step. Whether such a layer would form, or last at a process's temperature, isn't tested here. Each reactant and product is at its lowest found, in a cell of its own with the whole layer. But Si2H6* was sought by landing the free molecule, so a lower form may lie behind a barrier. A path may pass through such a form, and the values still count from the given one.", "the_layer_alone_in_rev-vdW-DF2": {"copies_by_their_bonds": {"C to 1 Si": 4, "C to 1 Pt; C to 1 Si (×2)": 2}}, "search": "The learned potential PET-MAD began 18 scans and 40 guesses with the bonds half made, tried tops in 112 further arrangements of the spectators, and refined the lowest. A further search put DFT's top on the clean face among the spectators. DFT tried only the lowest few paths, and a lower one may exist. Moves between sites, of the spectators too, are taken to be faster than the step.", "known_errors": ["Against 15 barriers of small molecules on Ru, Rh, Ir and NiAl, derived from measurements (three are those of functionals that match molecular beams, one of them RPBE), the mean absolute error was 0.41 eV (46% of the mean size) in rev-vdW-DF2, 0.50 (55%) in r²SCAN+rVV10, 0.35 (39%) in optB88-vdW and 0.16 (18%) in RPBE. On average rev-vdW-DF2 put the 7 from the gas 0.56 eV (77%) too low, the 5 splittings on the surface 0.29 eV (31%) too low and the 3 recombinations 0.28 eV (22%) too high. In rev-vdW-DF2, 29 differences between them of over 0.2 eV (0.87 on average) were 58% off, and 86% had the right sign. So rev-vdW-DF2 missed our pass mark (0.2 eV and 25%, with differences under 50% off and 85% right in sign). RPBE met it. Trends between faces are barely tested. No measured case had a halogen, a precursor or a large ligand, or was on Mo or a silicide.", "That check is of clean faces. Among spectators only two values were checked, water's binding among O on Ru and CO's barrier to burning among O on Rh (with 0.44 of a layer, against the measured 0.5), and the mean absolute error was 0.18 eV (20% of the mean size) in rev-vdW-DF2, 0.33 (37%) in r²SCAN+rVV10, 0.18 (21%) in optB88-vdW and 0.27 (30%) in RPBE. These are too few for a pass.", "A lower arrangement may exist. A fragment that is no step's reactant has seldom had such a start.", "Of 161 random states and tops on covered faces, a search twice as long from another seed found one lower by over 0.1 eV for 29 (18%), by 1.12 eV at most, and only a higher one for 25. It found one for 1 of the 2 that had none.", "In 14 random cases with no spin in the narrower cells, VASP's r²SCAN+rVV10 gave the saddles' heights over their two ends within 0.008 eV of this program's on average (1.0% of their mean size), and 0.04 eV at worst."], "outcome": "The top is a saddle that was converged on DFT's forces, with a negative curvature along its mode. DFT relaxations from its two sides gave the structures before and after it. Those could stop at 0.05 eV/Å, so either may be a shelf and no true minimum.", "top_above_the_reactants_eV": {"covered": {"rev-vdW-DF2": 0.58, "r²SCAN+rVV10": 0.56, "optB88-vdW": 0.7, "RPBE": 1.13, "range": "0.57 eV, 77% of their mean size (0.14 eV without RPBE)"}, "clean": {"rev-vdW-DF2": 0.25, "r²SCAN+rVV10": 0.18, "optB88-vdW": 0.33, "RPBE": 0.28}}, "top_above_the_free_molecule_eV": {"covered": {"rev-vdW-DF2": 0.2, "r²SCAN+rVV10": 0.18, "optB88-vdW": 0.18, "RPBE": 1.43, "range": "1.25 eV, 251% of their mean size (0.02 eV without RPBE)", "signs": "agree"}, "clean": {"rev-vdW-DF2": -0.1, "r²SCAN+rVV10": -0.19, "optB88-vdW": -0.11, "RPBE": 0.49}}, "top_above_the_products_eV": {"covered": {"rev-vdW-DF2": 1.15, "r²SCAN+rVV10": 1.19, "optB88-vdW": 1.49, "RPBE": 1.83, "range": "0.68 eV, 48% of their mean size (0.34 eV without RPBE)"}, "clean": {"rev-vdW-DF2": 1.65, "r²SCAN+rVV10": 1.9, "optB88-vdW": 1.67, "RPBE": 1.64}}, "reaction_energy_eV": {"covered": {"rev-vdW-DF2": -0.57, "r²SCAN+rVV10": -0.63, "optB88-vdW": -0.79, "RPBE": -0.7, "range": "0.22 eV, 33% of their mean size (0.22 eV without RPBE)", "signs": "agree"}, "clean": {"rev-vdW-DF2": -1.4, "r²SCAN+rVV10": -1.71, "optB88-vdW": -1.34, "RPBE": -1.36}}, "rise_of_the_top_from_the_clean_face_eV": {"rev-vdW-DF2": 0.29, "r²SCAN+rVV10": 0.36, "optB88-vdW": 0.29, "RPBE": 0.93, "range": "0.64 eV, 137% of their mean size (0.07 eV without RPBE)", "signs": "agree"}, "rates": {"about": "By transition-state theory, at kT/h over the highest in free energy of the top and the two sides, with no tunnelling, diffusion or count of equivalent paths. Where two fragments meet, a constant is per site, and is to be multiplied by both coverages. The adsorbate's atoms vibrate harmonically on a rigid slab, with imaginary modes and those under 50 cm⁻¹ raised to that, which understates the entropy of what is loosely bound. They leave out the layer's own vibrations and the entropy of its arrangements.", "°C": [200, 300, 400], "forward": {"rev-vdW-DF2_zero_point_change_to_the_top_eV": -0.01, "rev-vdW-DF2_prefactor_over_the_top_at_300_°C_per_s": "8.3e+10", "log10_rate_constant_per_s": {"rev-vdW-DF2": [4.9, 5.9, 6.6], "r²SCAN+rVV10": [5.1, 6.1, 6.8], "optB88-vdW": [3.6, 4.8, 5.7], "RPBE": [-1.0, 1.1, 2.5], "range": [6.1, 5.0, 4.3], "range_without_RPBE": [1.5, 1.3, 1.1]}}, "backward": {"rev-vdW-DF2_zero_point_change_to_the_top_eV": -0.01, "rev-vdW-DF2_prefactor_over_the_top_at_300_°C_per_s": "1.5e+12", "log10_rate_constant_per_s": {"rev-vdW-DF2": [0.1, 2.2, 3.7], "r²SCAN+rVV10": [-0.3, 1.8, 3.4], "optB88-vdW": [-3.6, -0.8, 1.1], "RPBE": [-7.2, -3.8, -1.4], "range": [7.3, 6.0, 5.1], "range_without_RPBE": [3.7, 3.0, 2.6]}}, "from_the_gas": {"about": "Of an ideal gas that is trapped at every collision, and then either leaves or takes this step, on 15 sites a nm². It assumes a free way to where the path begins, which may be a ready hole in the layer, so the real chance may be orders of magnitude lower.", "collisions_per_site_and_s_at_10_Pa": [10000.0, 9300.0, 8600.0], "log10_chance_per_collision_if_the_way_in_is_free": {"rev-vdW-DF2": [-6.8, -6.2, -5.9], "r²SCAN+rVV10": [-6.5, -6.1, -5.7], "optB88-vdW": [-6.6, -6.1, -5.7], "RPBE": [-19.8, -17.0, -15.0], "range": [13.3, 10.9, 9.3], "range_without_RPBE": [0.3, 0.1, 0.2]}}}, "in_rev-vdW-DF2": {"apart": {"Si2H6*": "it lies clear of the slab", "H*": "H to 1 Si", "SiH3SiH2*": "Si to 1 Si"}, "along_the_path": {"before": {"eV_against_the_top_on_the_structures_mesh": -0.56, "parting_Si5–H6_Å": 1.5, "bonded": "it lies clear of the slab"}, "top": {"eV_against_the_top_on_the_structures_mesh": 0.0, "parting_Si5–H6_Å": 1.75, "bonded": "Si to 1 Pt; H to 1 Pt"}, "after": {"eV_against_the_top_on_the_structures_mesh": -0.03, "parting_Si5–H6_Å": 2.32, "bonded": "Si to 1 Pt; H to 1 Pt"}}, "at_the_top": {"bonds_to_the_slab_Å": {"Si5–Pt(s)": [2.64], "H6–Pt(s)": [1.7]}, "own_bonds_Å": {"Si1–H2": 1.49, "Si1–H3": 1.5, "Si1–H4": 1.5, "Si1–Si5": 2.37, "Si5–H6": 1.75, "Si5–H7": 1.49, "Si5–H8": 1.5}, "bader_charge_e": 0.12, "bader_charges_e": {"Si1": 1.9, "H2": -0.65, "H3": -0.64, "H4": -0.65, "Si5": 1.75, "H6": -0.32, "H7": -0.64, "H8": -0.63}, "work_function_eV": {"the_layer_alone": 4.15, "with_it": 4.17}, "wavenumbers_cm-1": "38 59 76 154 165 184 393 415 431 474 535 654 673 840 893 909 917 941 1628 2116 2124 2134 2158 2185", "to_the_nearest_spectators_Å": ["H8–H(l) 2.34", "H7–H(l) 2.39", "Si5–H(l) 2.75"], "structure_Å": "Si1 0.00 0.00 3.89; H2 -0.96 1.09 4.24; H3 1.14 0.05 4.86; H4 -0.70 -1.31 4.07; Si5 0.96 0.08 1.73; H6 -0.40 -0.74 0.99; H7 1.98 -1.00 1.83; H8 1.71 1.36 1.54; Pt(s) -0.41 0.01 -0.53; H(l) 3.14 3.19 1.79; H(l) 4.19 -0.30 2.43; H(l) 0.58 -2.64 1.85"}}, "notes": ["The two faces' tops are bound in unlike ways, so their difference includes a change of path.", "In RPBE the reactant lies above the free molecule at this structure, so barriers and rates from that state mean little there."], "doubts": ["Some of these results are doubtful; see the notes after them."], "notes_on_the_results": {"doubts": ["On a rigid slab the saddle has no imaginary mode, so its lowest one is left out of the rates.", "In rev-vdW-DF2 the minimum just after the top is shallow, and lies about 1.11 eV above the products' own states. The way on from there wasn't followed, so the barrier may be too low."]}, "run_times": ["a search for a fragment's layers with the learned potential PET-MAD (208 atoms): 12,442 s on 16 vCPUs (AMD EPYC).", "anneals by molecular dynamics, and relaxations with a learned potential, and not DFT (144 atoms): 141 s on one shared H100.", "relaxations with a learned potential, and not DFT (144 atoms): 2 s on one shared H100.", "rev-vdW-DF2 relaxation of a slab in our DFT code, 5 runs (144 atoms): 438 to 776 s each on 16 vCPUs (AMD EPYC, Intel Xeon).", "rev-vdW-DF2 single point on a slab in our DFT code, with a search for lower electronic states, 3 runs (144 to 152 atoms): 88 to 525 s each on 16 vCPUs (AMD EPYC, Intel Xeon).", "a search for a fragment's poses with the learned potential PET-MAD (104 atoms): 205 s on 16 vCPUs (AMD EPYC).", "a search for a step's saddles with the learned potential PET-MAD, 3 runs (104 to 152 atoms): 1,267 to 2,755 s each on 16 vCPUs (AMD EPYC, Intel Xeon).", "a search for a fragment's poses among spectators with the learned potential PET-MAD (152 atoms): 1,361 s on 16 vCPUs (Intel Xeon).", "rev-vdW-DF2 search for a saddle and its ends in our DFT code, with the learned potential PET-MAD choosing the steps, 3 runs (152 atoms): 1,034 to 1,182 s each on 16 vCPUs (AMD EPYC, Intel Xeon).", "r²SCAN+rVV10 single point on a slab in our DFT code, with a search for lower electronic states, 2 runs (144 to 152 atoms): 239 to 264 s each on 16 vCPUs (AMD EPYC, Intel Xeon).", "optB88-vdW single point on a slab in our DFT code, with a search for lower electronic states, 2 runs (144 to 152 atoms): 85 to 92 s each on 16 vCPUs (AMD EPYC, Intel Xeon).", "RPBE single point on a slab in our DFT code, with a search for lower electronic states, 2 runs (144 to 152 atoms): 39 to 64 s each on 16 vCPUs (AMD EPYC).", "rev-vdW-DF2 force constants of an adsorbate by finite differences in our DFT code, 2 runs (152 atoms): 657 to 2,070 s each on 16 vCPUs (Intel Xeon)."]}